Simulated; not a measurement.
{"compound": "Fe(C15H23Si2)2", "formula": "C30H46FeSi4", "g_per_mol": 574.9, "ligands_with_charges_guessed_from_their_bond_lengths": {"C15H23Si2": "C[Si](C)(C)c1cc([Si](C)(C)C)[c-]2ccccc12, bound by 5 C"}, "crystal": "The start is a measured structure (at 173 K, Bradley et al., 2004, doi:10.1021/om0495675; COD 4076300). As it's used here, it's in P2_1/c and is made of molecules, with 4 C30H46FeSi4 in a primitive cell.", "method": "Plane-wave PAW DFT in VASP 6.6.1, at 520 eV, without spin–orbit coupling. rev-vdW-DF2 relaxed the crystal, with its cell and in its starting symmetry unless a mode at Γ proved clearly unstable, and the free molecule. r²SCAN-D4, r²SCAN+rVV10 and, in all but the dearest crystals, PBE0-D4 are single points on those structures. The compound is taken to stay this crystal and to evaporate whole: melting, other crystal forms, the loss of a ligand and decomposition weren't calculated, so a value doesn't show that it can be sublimed. Each molecule is in a cube that keeps it over 9 Å from its images, with a dipole correction. The crystal's k-mesh is 2×1×1 for its energies, in a primitive cell of 10.1×18.6×19.3 Å, and repeats over at least 10.5 Å for its relaxation. PBE0's exact exchange is cut off at 7 Å in both phases. No larger or smaller molecule was tried in the vapour. Its vibrations weren't calculated, so it has no vapour pressure, and the crystal's stability is untested.", "known_errors": ["In a check against measurements, rev-vdW-DF2 met our marks for enthalpies and temperatures, but missed our mark for changes between like compounds. They're mostly halides, carbonyls, cyclopentadienyls and β-diketonates, with no amide or alkoxide. Some vibrations, single points and gases' shapes were redone after its first scores.", "On 69 measured crystals the enthalpy's mean error was 13% in rev-vdW-DF2, 13% in r²SCAN-D4, 19% in r²SCAN+rVV10 and 11% in PBE0-D4, with biases of +8%, +3%, +17% and +3%. Part of that is the measurements', as two of one compound differ by 13% on average, in the 39 that have several. In rev-vdW-DF2 the change between 92 like pairs was off by 14 kJ/mol (81% of its mean size), with the right sign in 40 of the 53 changes of 10 kJ/mol or more.", "On 29, the kelvins at which a measured pressure is reached were off by 8%, 12%, 8% and 12%, in that order of methods, and the pressures by a mean 1.0, 1.6, 1.0 and 1.7 powers of ten. For the 16 metal-organics, hypothetical packings included, log10 of the calculated pressure over the measured one averaged +1.2, +1.9, +0.1 and +2.4, and 9 M(acac)3's entropies of sublimation were 12 to 20% too high, which r²SCAN+rVV10's high enthalpies offset.", "Hypothetical packings were off by 24% in 25 enthalpies and 15% in 6 temperatures, in rev-vdW-DF2. The worst temperature, ZrBr4's, was off by -44%.", "A second DFT program, our DFT code, repeated 44 early crystals' static energies on the same structures. It differed by a mean 1.5% in r²SCAN+rVV10, but was always lower in rev-vdW-DF2: by 4 to 7% for compounds with carbon, and by up to 18% for halides.", "In small crystals, 680 eV (six tested) or finer grids (five) moved the static energies by 0.6% at most. Another 3 Å on the least vacuum and the mesh's least repeat (eleven) moved them by up to 0.3%, or 2% in SbI3. A larger cell for the vibrations moved six crystals' entropies by up to 1.6%, and their lowest optical modes by up to 7%, but in 39 whose first cell had forces of over 0.04 eV/Å it moved the entropy by up to 6%, and in 17 of those a low mode by 10 to 58%. ", "For a random 30 early molecules of over 35 atoms, a longer search of the gas's shapes, from another seed, gained at most 0.6 kJ/mol (0.3% of the static energy). "], "spin": {"net_unpaired_electrons": "0", "about": "The lowest that was found in r²SCAN, for the molecule in its starting shape. It's held in both phases, with the crystal's molecules parallel.", "others_in_kJ_per_mol_above_it": {"2": 83, "4": 136}}, "sublimation": [{"change": "Fe(C15H23Si2)2, crystal → Fe(C15H23Si2)2, gas", "static_energy_kJ_per_mol": {"rev-vdW-DF2": 150.5, "r²SCAN-D4": 133.5, "r²SCAN+rVV10": 152.9, "PBE0-D4": 132.3, "range": "20.6 kJ/mol, 14% of their mean size"}, "enthalpy_at_298_K_kJ_per_mol_guessed_as_2RT_less": {"rev-vdW-DF2": 145.5, "r²SCAN-D4": 128.6, "r²SCAN+rVV10": 148.0, "PBE0-D4": 127.4, "range": "20.6 kJ/mol, 15% of their mean size"}}], "parts_of_the_first_static_energy_kJ_per_mol": {"parting_the_rigid_molecules_in_rev-vdW-DF2": 159.6, "their_relaxing_in_the_gas_in_rev-vdW-DF2": -9.1, "the_D4_term_of_r²SCAN-D4": 102.2, "the_D4_term_of_PBE0-D4": 158.9}, "in_rev-vdW-DF2": {"mean_bonds_Å": {"measured": {"Fe–C": 2.091}, "relaxed_crystal": {"Fe–C": 2.079}, "gas": {"Fe–C": 2.074}}, "crystal": {"density_g_per_cm3": 1.201, "short_contacts_between_molecules_Å": {"C···H": 2.74, "H···H": 2.21, "Si···H": 3.33}, "space_group": "P2_1/c", "hall_symbol": "-P 2ybc", "cell_Å_and_degrees": [19.299, 10.081, 18.626, 90.0, 118.682, 90.0], "fractional_sites": "Fe 0.7648 0.6688 0.4734; Si 0.9146 0.8854 0.6256; Si 0.6736 0.4919 0.5795; Si 0.5812 0.8685 0.3892; Si 0.7302 0.4407 0.3042; C 0.9541 0.4327 0.5540; C 0.8947 0.3374 0.5417; C 0.8183 0.9824 0.3721; C 0.8535 0.8784 0.3485; C 0.9448 0.5647 0.5662; C 0.8259 0.3741 0.5411; C 0.7596 0.9565 0.3919; C 0.8309 0.7483 0.3463; C 0.9880 0.8523 0.7361; C 0.9707 0.9144 0.5677; C 0.8498 0.0296 0.6187; C 0.7258 0.3640 0.6617; C 0.6295 0.6175 0.6208; C 0.5972 0.4043 0.4852; C 0.6113 0.9889 0.4762; C 0.5390 0.9652 0.2902; C 0.5046 0.7513 0.3876; C 0.8331 0.3884 0.3296; C 0.6779 0.3030 0.3272; C 0.6755 0.4898 0.1928; C 0.7785 0.7104 0.5866; C 0.6613 0.6318 0.3710; C 0.8754 0.6063 0.5686; C 0.8147 0.5095 0.5554; C 0.7316 0.8240 0.3861; C 0.7684 0.7179 0.3638; C 0.8519 0.7336 0.5865; C 0.7525 0.5750 0.5648; C 0.6649 0.7704 0.3923; C 0.7260 0.5957 0.3570; H 0.0081 0.3994 0.5542; H 0.9048 0.2332 0.5329; H 0.8387 0.0843 0.3744; H 0.8991 0.9030 0.3318; H 0.9915 0.6360 0.5772; H 0.7817 0.2997 0.5338; H 0.7320 0.0375 0.4080; H 0.8582 0.6699 0.3278; H 0.0251 0.7660 0.7407; H 0.9586 0.8305 0.7730; H 0.0277 0.9377 0.7649; H 0.9386 0.8739 0.5053; H 0.0291 0.8660 0.5990; H 0.9807 0.0207 0.5623; H 0.8075 0.0525 0.5545; H 0.8853 0.1192 0.6468; H 0.8157 0.0077 0.6508; H 0.7504 0.2823 0.6415; H 0.6847 0.3210 0.6808; H 0.7748 0.4107 0.7158; H 0.6758 0.6544 0.6806; H 0.5830 0.5716 0.6309; H 0.6033 0.7039 0.5804; H 0.5586 0.4734 0.4366; H 0.5593 0.3418 0.5007; H 0.6258 0.3389 0.4597; H 0.6339 0.9374 0.5353; H 0.6576 0.0581 0.4809; H 0.5599 0.0490 0.4675; H 0.5200 0.8980 0.2373; H 0.5839 0.0327 0.2901; H 0.4879 0.0258 0.2813; H 0.5290 0.6894 0.4430; H 0.4542 0.8071 0.3847; H 0.4817 0.6848 0.3340; H 0.8715 0.3801 0.3961; H 0.8607 0.4587 0.3055; H 0.8309 0.2913 0.3013; H 0.6764 0.2119 0.2939; H 0.6166 0.3301 0.3100; H 0.7091 0.2802 0.3932; H 0.6736 0.4101 0.1515; H 0.7059 0.5758 0.1836; H 0.6145 0.5212 0.1744; H 0.7456 0.7859 0.5996; H 0.6163 0.5629 0.3675"}, "gas": {"Fe(C15H23Si2)2": {"search": "The learned potential OrbMol-v2 relaxed 40 shaken starts, with any groups turned, and no other isomer tried. DFT relaxed the shape that it has in the crystal's start, and the potential's lowest. They ended within 0.3 kJ/mol.", "ligand_atoms_at_bonding_distance": "Fe has 10 C", "dipole_D": 0.34, "structure_Å": "Fe -0.023 0.020 -0.087; Si 2.139 -1.976 -2.329; Si -1.046 -2.322 2.541; Si 2.369 1.185 2.435; Si -2.759 2.509 -0.002; C -2.713 -1.111 -2.784; C -3.489 -1.264 -1.595; C 2.432 2.173 -2.384; C 1.173 2.434 -3.007; C -1.339 -1.151 -2.750; C -2.890 -1.431 -0.371; C 2.506 1.761 -1.076; C -0.007 2.308 -2.313; C 2.005 -3.830 -2.650; C 2.026 -1.077 -3.979; C 3.794 -1.637 -1.503; C -2.078 -3.885 2.330; C 0.521 -2.776 3.480; C -2.056 -1.068 3.516; C 3.578 -0.240 2.208; C 3.340 2.801 2.417; C 1.492 1.045 4.095; C -3.538 2.377 -1.710; C -3.851 1.686 1.288; C -2.594 4.336 0.438; C 0.746 -1.835 0.246; C -0.337 1.483 1.292; C -0.678 -1.382 -1.507; C -1.467 -1.499 -0.293; C 1.306 1.637 -0.313; C 0.028 1.940 -0.936; C 0.722 -1.575 -1.169; C -0.575 -1.746 0.822; C 1.081 1.311 1.081; C -1.015 1.826 0.069; H -3.227 -0.964 -3.736; H -4.579 -1.240 -1.668; H 3.347 2.299 -2.966; H 1.156 2.744 -4.054; H -0.758 -1.040 -3.668; H -3.495 -1.564 0.530; H 3.475 1.581 -0.604; H -0.961 2.518 -2.801; H 1.027 -4.084 -3.089; H 2.111 -4.405 -1.716; H 2.787 -4.171 -3.349; H 1.788 -0.012 -3.853; H 1.259 -1.529 -4.627; H 2.989 -1.151 -4.511; H 3.963 -0.560 -1.360; H 4.612 -2.028 -2.131; H 3.866 -2.130 -0.521; H -3.025 -3.685 1.803; H -2.325 -4.328 3.308; H -1.528 -4.640 1.745; H 1.054 -3.598 2.975; H 0.271 -3.119 4.498; H 1.220 -1.932 3.577; H -1.467 -0.179 3.789; H -2.421 -1.526 4.451; H -2.935 -0.725 2.948; H 3.096 -1.221 2.338; H 4.039 -0.225 1.208; H 4.388 -0.166 2.952; H 2.664 3.663 2.528; H 3.896 2.935 1.476; H 4.067 2.831 3.245; H 0.837 0.165 4.158; H 2.230 0.969 4.911; H 0.877 1.939 4.287; H -3.386 1.385 -2.158; H -3.126 3.134 -2.396; H -4.624 2.557 -1.640; H -4.821 2.208 1.345; H -3.396 1.726 2.291; H -4.048 0.633 1.042; H -3.571 4.845 0.401; H -1.918 4.850 -0.265; H -2.182 4.465 1.452; H 1.651 -2.048 0.814; H -0.836 1.348 2.251"}}}, "run_times": ["r²SCAN single point on a molecule, to choose its spin, in VASP, 3 runs (81 atoms): 110 to 152 s each on 32 vCPUs (AMD EPYC).", "rev-vdW-DF2 relaxation of a crystal and its cell in VASP (324 atoms): 8,222 s on 32 vCPUs (AMD EPYC).", "single points on a crystal, up to r²SCAN+rVV10, in VASP (324 atoms): 1,839 s on 32 vCPUs (AMD EPYC).", "single points on a crystal, up to PBE0, in VASP (324 atoms): 36,078 s on 32 vCPUs (Intel Xeon).", "rev-vdW-DF2 single point on a molecule in its crystal's shape, in VASP (81 atoms): 208 s on 32 vCPUs (AMD EPYC).", "a search of a molecule's shapes, with the learned potential OrbMol-v2 (81 atoms): 645 s on 8 vCPUs (AMD EPYC).", "rev-vdW-DF2 relaxation of a molecule in VASP, 2 runs (81 atoms): 1,323 to 1,969 s each on 32 vCPUs (Intel Xeon).", "single points on a molecule, up to r²SCAN+rVV10, in VASP (81 atoms): 664 s on 32 vCPUs (Intel Xeon).", "single points on a molecule, up to PBE0, in VASP (81 atoms): 629 s on 32 vCPUs (Intel Xeon)."]}